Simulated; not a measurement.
{"formula": "K2SO4", "space_group": "Pnma", "property": "refractive index and optical absorption", "method": {"name": "r²SCAN by independent particles, moved to HSE06's gap, without excitons, local fields, phonons or spin–orbit coupling", "program": "dft", "known_error": "In our tests on 54 crystals with direct gaps over 1.2 eV, it missed the refractive index measured below the gap by 3% on average, while Abbe numbers were about a quarter too high, and absorption near the edge was often only half the measured."}, "notes": ["The onsets share the error of HSE06's gap. In our tests on 19 crystals other than halides to which it gave over 6 eV, HSE06 missed the measured gap, mostly an edge of absorption, by 0.65 eV on average, and was usually too narrow.", "The remaining notes are on the crystal's structure and ground state.", "The gap in r²SCAN is typically 20 to 30% too narrow, by our tests."], "caution": "The crystal's structure or ground state is in some doubt; see the notes after the results.", "structure": {"cell": {"a": 7.459, "b": 5.74, "c": 10.038}, "sites": [["K", "4c", 0.0115, 0.25, 0.2013], ["K", "4c", 0.3295, 0.25, 0.9105], ["S", "4c", 0.2672, 0.25, 0.58], ["O", "4c", 0.2013, 0.25, 0.4399], ["O", "4c", 0.4652, 0.25, 0.5834], ["O", "8d", 0.1976, 0.0388, 0.6482]], "relaxed_in": "r²SCAN", "starting_structure": "a measured one from the Crystallography Open Database"}, "values": {"refractive_index_at_long_wavelengths": 1.54, "electronic_permittivity": 2.38, "refractive_index_at_589_nm": 1.55, "refractive_index_at_589_nm_by_polarisation": {"along a": 1.56, "along b": 1.55, "along c": 1.55}, "birefringence_at_long_wavelengths": 0.006, "birefringence_at_589_nm": 0.006, "abbe_number": 86, "onset_of_direct_absorption_at_1_per_μm_eV": 9.0, "onset_above_band_gap_eV": 1.63, "onset_of_direct_absorption_at_10_per_μm_eV": 9.6, "direct_absorption_at_589_nm_per_μm": 0, "efficiency_of_an_ideal_solar_cell_0.5_μm_thick_by_direct_absorption_percent": 0.0}, "measured": ["Measured: refractive index 1.495 (at 589 nm).", "Measured: refractive index 1.494 (arcanite, at 589 nm).", "Measured: refractive index 1.4947 (arcanite, at 589 nm).", "Measured: size of the birefringence 0.004."], "ground_state": {"method": "r²SCAN", "program": "dft", "energy_above_hull_meV_per_atom": 0, "magnetic_order": "none"}, "notes_on_the_results": {"notes": ["Every transition is moved up by 1.08 eV, which makes the least direct gap 7.37 eV, as in HSE06. That is also its band gap.", "The transition across r²SCAN's least direct gap, at Γ, is forbidden or nearly so: its Kane energy 2|p|²/m is under 0.01 eV. The first transition at that point whose mean Kane energy is 1 eV or more lies 1.84 eV higher.", "Direct absorption that is under 1 per μm, but can still matter in a thick piece, begins at the least direct gap of 7.37 eV.", "Some polarisation reaches 1 per μm at 8.84 eV, and at 9.24 eV all of them do, a spread of 0.40 eV. By axis, it is first reached at 9.24 eV along a, 8.84 eV along b and 8.90 eV along c.", "Up to 14 eV, the mean ε₂, smoothed, has peaks of 3.4 at 10.2 eV and 2.8 at 12.1 eV.", "The remaining notes are on the crystal's structure and ground state.", "Learned potentials relaxed some other structures of this formula and put them higher, and DFT didn't calculate them, so one may still be lower."]}, "run_times": {"this_property": ["HSE06 single point with band energies (28 atoms, 18 k-points, bands at 7 k-points): 46 s on 16 vCPUs (AMD EPYC).", "r²SCAN single point with independent-particle optics, 2 runs (28 atoms, 54 k-points): 36 s (1 k-point for the optics, 61 empty bands) and 13 min (96 empty bands) on 4 vCPUs (AMD EPYC).", "Together these used 68 vCPU-minutes."]}}